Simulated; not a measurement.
{"formula": "Fe3Al", "space_group": "R-3m", "property": "optical response and colour of a metal", "method": {"name": "r²SCAN", "program": "dft", "known_error": "In our tests on 21 metals, its reflectance near 633 nm missed the measured one by 4 percentage points in the median, but by 19 to 28 in copper, TiN and AuAl₂, and in an earlier test by 38 in VN."}, "notes": ["The spectrum is that of independent particles, without local fields or spin–orbit coupling. The free electrons' damping isn't calculated, but taken as 0.1 eV. The transitions between bands are smeared by 0.1 eV, and their lifetimes, which would smooth peaks and dips, are left out.", "A reflectance is a flat surface's at normal incidence, and the colour is that of its mirror reflection in daylight. They and ε are means over polarisations. The film is free-standing and has that mean ε, and the sunlight is AM1.5G. The sphere is far smaller than the wavelength, and a value for a range is a mean over photon energy.", "These are the figures of the magnetic order that is given, and can change much with that order. The plasma energy and colour can be far off if the moments are false.", "The lowest plasmon is taken as the first energy at which ε₁ rises through zero with an ε₂ under 2, or under 5 if that zero is sharp. The strongest peak of energy loss can lie far higher. Over 8 eV ε₁ often grazes zero, so the plasmon can be many eV wide, and another zero could have counted. Its energy hasn't been tested against measurement.", "The remaining notes are on the crystal's structure and ground state.", "r²SCAN puts the magnetic metals Cr, Fe and Co too low in energy beside many of their compounds, so one that has been made can seem unstable, most of all where that element is among its competing phases.", "r²SCAN can give a metal moments that are too large, or that the real one lacks, and can choose the wrong order."], "caution": "The crystal's structure or ground state is in some doubt; see the notes after the results.", "structure": {"cell": {"a": 8.214, "c": 2.521}, "sites": [["Fe", "9d", 0.5, 0, 0.5], ["Al", "3b", 0, 0, 0.5]], "relaxed_in": "r²SCAN", "starting_structure": "a calculated one from the Alexandria database"}, "values": {"unscreened_plasma_energy_of_free_electrons_eV": 5.07, "least_unscreened_plasma_energy_over_polarisations_eV": 4.87, "polarisation_of_plasmon_and_onset": "along c", "lowest_plasmon_eV": 16.39, "interband_onset_eV": null, "reflectance_percent": {"450 nm": 50, "550 nm": 59, "633 nm": 62, "650 nm": 62}, "permittivity_at_633_nm": {"ε1": -7.1, "ε2": 21}, "interband_ε2": {"0.5 eV": 52, "0.75 eV": 49, "1 eV": 41, "1.25 eV": 33, "1.5 eV": 27, "2 eV": 20, "3 eV": 12, "5 eV": 6.7}, "plasmonic_quality_−ε1/ε2_at_633_nm": 0.34, "colour_CIELAB": {"L*": 81, "a*": 0, "b*": 8, "C*": 8}, "sunlight_absorbed_by_an_opaque_piece_percent": 37, "daylight_through_a_10_nm_film_percent": 26, "width_of_hyperbolic_range_eV": 0.0, "absorption_of_a_small_sphere_in_water_um2_per_um3": {"400 to 700 nm": 18, "700 to 1350 nm": 4.6}, "mean_interband_ε2_from_800_to_2500_nm": 41}, "ground_state": {"method": "r²SCAN", "program": "dft", "energy_above_hull_meV_per_atom": 56, "magnetic_order": "ferromagnetic"}, "notes_on_the_results": {"notes": ["The free electrons' plasma energy is 5.07 eV (4.9 across c and 5.4 along c). The plasmon is given for light polarised along c, where the crystal conducts best. That polarisation's ε₁ first rises through zero at 3.18 eV, but with an ε₂ of 11 that is too damped to count as a plasmon. The lowest zero that is sharp, or has little loss, is the plasmon at 16.39 eV.", "Up to 8 eV, the mean ε₂ of the transitions between bands has local peaks of 55 at 0.6 eV and 7.9 at 6.5 eV. For light polarised along c, the ε₂ of the transitions between bands is already over 1 at 0.3 eV, the lowest energy that is looked at, so no onset is given. A clear window, in which it stays under 1 just above the plasmon, is looked for only where the plasmon lies under 5 eV.", "At 633 nm, depending on the polarisation, it reflects 63% across c and 58% along c, a contrast of 6 points by the unrounded values.", "The absorption of a small sphere of it in water has no strong, clear peak between 0.5 and 5 eV, but rises to 72 μm² per μm³ by 5 eV. The sphere's plasmon needs ε₁ near −3.5 and a small ε₂.", "From 5.53 eV to 6.09 eV, ε₁ is negative for one polarisation and positive for another, and that is the widest of several such stretches. But to count as hyperbolic it has to be larger in size than ε₂ in both, and no such range is 0.05 eV wide. Within that stretch it comes nearest at 5.73 eV, where ε is −0.93 + 5.7i across c and 0.87 + 5.3i along c.", "The remaining notes are on the crystal's structure and ground state.", "The crystal lies 56 meV per atom above another structure of this formula, one from our own calculations in space group R-3m too but with its atoms arranged differently.", "Another structure of this formula, one from the Materials Project in space group Fm-3m, lies 10 meV per atom below the crystal."]}, "run_times": {"this_property": ["r²SCAN single point with independent-particle optics (4 atoms, 4,394 k-points, 63 bands, k·p interpolation between the k-points, spin-polarised): 2.2 min on 4 vCPUs (AMD EPYC)."]}}